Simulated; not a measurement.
{"formula": "SrGe(BO3)2", "space_group": "R-3", "property": "electric field gradients and quadrupole couplings", "method": {"name": "r²SCAN", "program": "dft", "known_error": "In our tests on 74 crystals, 83 quadrupole couplings of various elements lay typically 10% from the measured ones, and within 25% four times in five, though small ones can be far off."}, "notes": ["The gradients are for atoms at rest. Vzz is the tensor's principal value of largest size. A coupling is the size of eQVzz/h, for the isotope's tabulated quadrupole moment Q (Stone, IAEA, INDC(NDS)-0833, 2021).", "The remaining notes are on the crystal's structure and ground state.", "The gap in r²SCAN is typically 20 to 30% too narrow, by our tests."], "caution": "Some of these results are doubtful; see the notes after them.", "values": {"sites": {"Sr": {"Vzz_1e21_V_per_m2": -6.21, "asymmetry": 0.0, "isotope": "87Sr", "quadrupole_coupling_size_MHz": 45.8, "highest_NQR_line_MHz": 7.63}, "Ge": {"Vzz_1e21_V_per_m2": 0.74, "asymmetry": 0.0, "isotope": "73Ge", "quadrupole_coupling_size_MHz": 3.51, "highest_NQR_line_MHz": 0.584}, "B": {"Vzz_1e21_V_per_m2": 2.8, "asymmetry": 0.0, "Vzz_axis": "along c", "isotope": "11B", "quadrupole_coupling_size_MHz": 2.75, "highest_NQR_line_MHz": 1.38}, "O": {"Vzz_1e21_V_per_m2": 8.69, "asymmetry": 0.86, "isotope": "17O", "quadrupole_coupling_size_MHz": 5.38, "highest_NQR_line_MHz": 1.46}}}, "structure": {"cell": {"a": 4.781, "c": 16.403}, "sites": [["Sr", "3a", 0, 0, 0], ["Ge", "3b", 0, 0, 0.5], ["B", "6c", 0, 0, 0.2293], ["O", "18f", 0.02, 0.416, 0.9008]], "relaxed_in": "r²SCAN", "starting_structure": "a calculated one, made by putting other elements into a structure from the Materials Project or the Crystallography Open Database and relaxing it with the learned potential PET-OMat"}, "ground_state": {"method": "r²SCAN", "program": "dft", "energy_above_hull_meV_per_atom": 14, "magnetic_order": "none"}, "notes_on_the_results": {"notes": ["By Löwdin's projections, B's p orbital along the axis of Vzz holds 0.50 electrons, and the two across it 0.64 each on average. These counts move charge from anions to cations, so they compare only between sites with like neighbours, and to about 0.03 electron. So small an imbalance says little about the gradient.", "Where the asymmetry is near 1, Vzz's sign and axis say little."]}, "run_times": {"this_property": ["r²SCAN single point with electric field gradients (10 atoms, 432 k-points): 10 s on 4 vCPUs (AMD EPYC).", "r²SCAN single point (10 atoms, 432 k-points): 15 s on 4 vCPUs (AMD EPYC).", "Together these used 1.7 vCPU-minutes."]}}